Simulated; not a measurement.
{"material": "amorphous SiO₂/largely crystalline HfO₂ with an oxide layer of Ti, at 3.6×10¹⁴ cations/cm²", "family": "thinner and thicker dipole layers between amorphous silica and largely crystalline hafnia", "design": {"dopant": "Ti", "codopant": null, "share": 50, "cations": 4}, "added_cations_1e14_per_cm2": {"Ti": 3.63}, "method": "Learned potentials made this structure. NEP89 quenched the two films, and PET-MAD relaxed them, and then, with every mass set to 25 u, melted the middle of the stack at 5000 K, held it at 3200 K for 4.5 ps, cooled it to 1400 K in 9 ps and then to 100 K, and relaxed it. r²SCAN at 500 eV (PAW, Γ point, dipole correction) then relaxed it for up to 12 steps, towards 0.12 eV/Å. Atoms tagged 0 stayed where the potentials put them, and those tagged 2 moved as one body. The undoped stacks' and crystalline oxides' values were calculated beforehand in the DFT code, with the same PAW files. A threshold shift is the vacuum step of a blank, which is the same stack with a layer of HfO₂, less this stack's. The blank's layer has as many cations as this one. What HSE06 adds to the blank is taken from a blank with eight. No cell was tested for whether bonds still join the silica to the hafnia.", "check_against_measurements": "At this dose the method failed its check. With La, Al and Y, mean shifts from the blank were 0.165 V off, where predicting no shift gives 0.166, though the three came out in the measured order. From the stack with no layer, which wasn't the check's zero, they were 0.05 V off. The measured values were interpolated or scaled from other doses, and the other elements and quantities are unchecked at this one. Measured with Ti alone, in other stacks: about +0.25 V for 1 nm of its oxide (Maeng et al., Applied Physics Letters 96, 082905, 2010).", "limits": "There is no silicon channel, gate metal or fixed charge, and the layer was put at the interface by hand. The potentials have no explicit long-range electrostatics. PET-MAD's energies favour large dipoles more than r²SCAN's do, so it probably exaggerates differences between layers. The slab's free faces can set its gap. The melt's height is fixed by an assumed volume for each oxide, which the added thickness mostly repeats.", "note": "This is one small glass. Its step scatters from glass to glass by 0.6 to 1.2 V, depending on the layer, so only the mean of many is a prediction. A state's shares are as the DFT code divides it among the atoms, and another division would give other shares.", "zero_of_the_shifts": "The blank only adds HfO₂ to HfO₂, which should shift nothing, yet its vacuum step lies 0.21 ± 0.05 V from that of the stack with no layer, for an unknown cause. So the zero of these shifts is unsure by about that much, and those from the blank were mostly more negative than the measured ones. This layer's mean shift is negative from the blank and positive from the stack with no layer, so the calculation doesn't show which way it moves a threshold.", "threshold_shift_of_all_cells_V": {"mean": -0.083, "standard_error": 0.065, "cells": 126, "mean_from_the_stack_with_no_layer": 0.122}, "left_out_of_the_mean_because": "the gap was under 0.2 eV", "r2SCAN": {"vacuum_step_hafnia_less_silica_eV": -3.068, "slab_gap_eV": 0.037, "highest_filled_state_shares": {"Si": 0.05, "O": 0.95, "Hf": 0.0, "Ti": 0.0}, "lowest_empty_state_shares": {"Si": 0.01, "O": 0.19, "Hf": 0.02, "Ti": 0.78}, "threshold_shift_V": 1.11, "largest_force_left_eV_per_angstrom": 0.107, "dopants": {"Ti": {"effective_coordination_number": 4.53, "oxygen_bond_angstrom": 1.905, "share_of_its_oxygens_on_Si": 0.24, "share_of_its_oxygens_on_Hf": 0.82}}, "Si_O_Si_bridges": 43, "oxygens_on_one_Si": 10, "O_O_bonds": 0}, "structure_from_the_learned_potentials": {"cell_angstrom": [10.5, 10.5, 28.0], "elements": "Si Si Si O Si O Si O O O O Si Si Si Si O O Si O Si Si O O Si O Si O O Si O O Si O Si O Si Si O Si Si Si O O O O O O O O Si O O O O Si O O O O O O O O O O O O O O O O O O Hf Hf O O O O O O O O O Hf O O O O O O O O Hf O O O Hf O Hf O O Hf O Hf Hf Hf O O O Hf O O Hf Hf O O Hf O O Hf Hf O O O Hf Hf O O Hf Hf O Hf O O O O Hf Hf O O Hf O O O Ti O Ti O O Ti O O O Ti O", "tags": "101111000111011101011101101001101000010001110000010101001001000001010111211112112111222122212111221211221122222222112222112121111211212112121221111111111111", "positions_angstrom": [[3.252, 7.276, 11.209], [4.583, 10.281, 6.327], [5.59, 5.88, 11.308], [0.929, 1.184, 11.158], [9.89, 3.118, 14.01], [8.356, 3.952, 10.278], [7.96, 3.932, 8.712], [3.571, 0.845, 5.569], [2.392, 4.998, 7.831], [5.088, 10.427, 12.047], [5.788, 6.66, 9.907], [8.478, 6.647, 12.036], [2.43, 1.911, 6.086], [3.649, 10.134, 11.316], [4.325, 3.46, 12.491], [3.216, 0.661, 10.158], [4.439, 0.126, 7.93], [1.355, 2.563, 11.872], [9.932, 1.533, 7.585], [9.47, 4.031, 11.418], [10.133, 0.207, 10.99], [4.492, 6.744, 12.126], [4.771, 2.489, 9.107], [1.934, 8.662, 13.305], [5.048, 4.355, 11.368], [3.667, 1.329, 8.731], [3.069, 6.245, 9.984], [2.744, 3.464, 5.657], [8.448, 7.494, 6.884], [2.875, 8.257, 14.563], [2.578, 9.992, 12.575], [3.612, 7.319, 6.614], [1.978, 7.464, 12.198], [7.721, 10.218, 6.145], [0.664, 5.128, 5.965], [2.115, 6.365, 8.662], [6.062, 6.389, 8.352], [8.384, 7.141, 13.611], [2.249, 4.91, 6.206], [8.604, 1.15, 8.439], [9.87, 1.815, 5.981], [2.955, 2.819, 11.932], [0.075, 9.309, 10.211], [8.84, 7.563, 10.764], [9.361, 3.34, 5.644], [0.924, 1.578, 5.516], [7.606, 2.42, 8.254], [9.434, 7.773, 8.161], [8.337, 8.736, 5.843], [10.045, 7.856, 9.653], [4.711, 6.505, 7.492], [5.429, 2.413, 13.164], [7.852, 10.403, 7.758], [9.567, 0.136, 12.495], [9.651, 4.77, 6.387], [9.295, 4.494, 7.96], [0.715, 6.735, 9.475], [6.132, 10.405, 5.8], [3.072, 6.178, 5.558], [8.934, 3.121, 12.685], [4.128, 8.732, 6.028], [7.008, 7.414, 7.577], [8.808, 6.131, 6.053], [6.715, 4.896, 8.342], [2.352, 7.602, 7.623], [9.541, 1.96, 15.084], [8.712, 0.802, 5.402], [1.922, 4.999, 18.835], [2.51, 1.845, 7.713], [9.026, 0.882, 9.98], [7.047, 5.9, 11.974], [0.491, 3.65, 11.014], [8.622, 1.638, 22.525], [9.875, 10.378, 14.509], [8.47, 10.186, 18.396], [9.618, 5.516, 12.024], [1.908, 1.731, 18.417], [8.592, 3.388, 20.57], [4.124, 4.253, 13.941], [0.532, 6.676, 17.447], [0.938, 8.624, 22.598], [1.864, 8.947, 18.401], [9.05, 9.704, 16.506], [9.743, 4.611, 14.714], [4.747, 5.126, 21.055], [8.626, 8.63, 22.534], [8.589, 10.377, 20.578], [5.442, 9.483, 14.842], [5.866, 3.379, 20.758], [3.376, 1.63, 22.537], [8.595, 6.888, 20.569], [0.881, 0.415, 15.869], [0.622, 6.882, 20.769], [3.298, 3.477, 18.314], [6.821, 4.666, 15.06], [9.752, 5.165, 19.016], [3.378, 8.621, 22.525], [7.336, 6.879, 22.151], [4.598, 3.23, 16.734], [10.002, 5.134, 21.056], [7.319, 8.184, 18.29], [7.791, 10.065, 14.292], [7.331, 3.384, 22.151], [3.343, 6.859, 20.577], [8.956, 6.978, 18.29], [2.938, 0.055, 18.565], [10.002, 8.629, 21.068], [3.337, 10.383, 20.58], [3.338, 3.37, 20.571], [3.376, 5.117, 22.531], [10.003, 1.631, 21.063], [0.936, 1.632, 22.593], [0.933, 5.132, 22.589], [7.334, 10.381, 22.159], [2.386, 7.088, 18.664], [4.527, 8.416, 18.972], [0.614, 3.381, 20.772], [2.087, 10.377, 22.168], [6.187, 8.627, 22.582], [0.616, 10.379, 20.785], [8.153, 3.72, 18.544], [4.027, 8.601, 16.013], [6.181, 5.13, 22.58], [8.462, 6.925, 16.234], [8.623, 5.138, 22.522], [7.251, 8.868, 15.89], [5.601, 6.835, 18.203], [5.996, 1.668, 15.399], [9.616, 3.617, 17.195], [2.086, 6.873, 22.162], [6.06, 0.453, 13.658], [9.739, 8.701, 18.991], [4.746, 1.631, 21.061], [6.672, 10.33, 17.261], [6.184, 1.636, 22.584], [1.694, 3.573, 16.784], [4.0, 10.465, 16.894], [4.754, 8.625, 21.058], [0.382, 1.89, 16.972], [5.862, 10.38, 20.774], [6.976, 2.227, 18.091], [2.086, 3.377, 22.16], [5.868, 6.876, 20.76], [4.6, 5.123, 18.928], [7.282, 5.492, 18.318], [5.401, 3.495, 14.995], [0.876, 2.746, 13.44], [0.58, 4.871, 17.562], [3.669, 8.697, 10.578], [4.466, 1.67, 18.874], [5.605, 1.387, 17.227], [3.569, 6.888, 17.15], [9.658, 1.339, 18.617], [5.768, 7.479, 16.288], [8.315, 5.748, 14.846], [0.471, 8.869, 13.904]]}, "structure_after_r2SCAN": {"cell_angstrom": [10.5, 10.5, 28.0], "elements": "Si Si Si O Si O Si O O O O Si Si Si Si O O Si O Si Si O O Si O Si O O Si O O Si O Si O Si Si O Si Si Si O O O O O O O O Si O O O O Si O O O O O O O O O O O O O O O O O O Hf Hf O O O O O O O O O Hf O O O O O O O O Hf O O O Hf O Hf O O Hf O Hf Hf Hf O O O Hf O O Hf Hf O O Hf O O Hf Hf O O O Hf Hf O O Hf Hf O Hf O O O O Hf Hf O O Hf O O O Ti O Ti O O Ti O O O Ti O", "tags": "101111000111011101011101101001101000010001110000010101001001000001010111211112112111222122212111221211221122222222112222112121111211212112121221111111111111", "positions_angstrom": [[3.189, 7.109, 11.117], [4.583, 10.281, 6.327], [5.61, 5.95, 11.242], [0.9, 1.468, 10.79], [10.177, 2.943, 13.898], [8.382, 4.069, 10.301], [7.96, 3.932, 8.712], [3.571, 0.845, 5.569], [2.392, 4.998, 7.831], [4.948, 10.191, 11.801], [5.816, 6.774, 9.882], [8.441, 6.846, 12.075], [2.43, 1.911, 6.086], [3.492, 9.955, 11.121], [4.492, 3.361, 12.107], [3.081, 0.546, 10.052], [4.439, 0.126, 7.93], [1.449, 2.733, 11.611], [9.932, 1.533, 7.585], [9.474, 4.126, 11.458], [10.267, 0.303, 10.81], [4.43, 6.674, 12.074], [4.771, 2.489, 9.107], [1.811, 8.443, 13.089], [5.308, 4.378, 11.174], [3.667, 1.329, 8.731], [3.086, 6.047, 9.932], [2.744, 3.464, 5.657], [8.448, 7.494, 6.884], [2.797, 8.075, 14.305], [2.381, 9.803, 12.353], [3.612, 7.319, 6.614], [1.869, 7.216, 12.033], [7.721, 10.218, 6.145], [0.664, 5.128, 5.965], [2.115, 6.365, 8.662], [6.062, 6.389, 8.352], [8.295, 7.328, 13.64], [2.249, 4.91, 6.206], [8.604, 1.15, 8.439], [9.87, 1.815, 5.981], [3.04, 2.962, 11.543], [0.176, 9.397, 10.039], [9.002, 7.612, 10.804], [9.361, 3.34, 5.644], [0.924, 1.578, 5.516], [7.606, 2.42, 8.254], [9.434, 7.773, 8.161], [8.337, 8.736, 5.843], [10.121, 7.925, 9.598], [4.711, 6.505, 7.492], [5.512, 2.225, 12.748], [7.852, 10.403, 7.758], [9.914, 0.158, 12.358], [9.651, 4.77, 6.387], [9.295, 4.494, 7.96], [0.75, 6.772, 9.485], [6.132, 10.405, 5.8], [3.072, 6.178, 5.558], [9.102, 3.084, 12.667], [4.128, 8.732, 6.028], [7.008, 7.414, 7.577], [8.808, 6.131, 6.053], [6.715, 4.896, 8.342], [2.352, 7.602, 7.623], [9.804, 1.694, 14.836], [8.712, 0.802, 5.402], [1.837, 4.602, 18.312], [2.51, 1.845, 7.713], [8.974, 0.868, 9.983], [7.002, 6.152, 11.995], [0.527, 3.973, 11.044], [8.522, 1.267, 22.078], [9.923, 10.137, 14.281], [8.293, 9.792, 17.971], [9.371, 5.526, 12.358], [1.911, 1.349, 18.137], [8.492, 3.018, 20.123], [4.297, 4.074, 13.623], [0.507, 6.308, 17.027], [0.837, 8.253, 22.151], [1.805, 8.521, 18.124], [8.949, 9.341, 16.086], [10.069, 4.372, 14.753], [4.646, 4.755, 20.608], [8.525, 8.259, 22.087], [8.489, 10.006, 20.131], [5.544, 9.117, 14.324], [5.766, 3.009, 20.311], [3.276, 1.26, 22.09], [8.495, 6.517, 20.122], [0.9, -0.063, 15.75], [0.522, 6.512, 20.322], [3.236, 3.106, 17.873], [7.054, 4.265, 14.722], [9.682, 4.805, 18.559], [3.277, 8.25, 22.078], [7.236, 6.508, 21.704], [4.624, 2.938, 16.35], [9.902, 4.763, 20.609], [7.259, 7.814, 17.982], [7.854, 9.961, 13.827], [7.23, 3.013, 21.704], [3.243, 6.489, 20.13], [8.908, 6.618, 17.9], [2.886, -0.386, 18.109], [9.902, 8.258, 20.621], [3.236, 10.012, 20.133], [3.237, 3.0, 20.124], [3.275, 4.746, 22.084], [9.902, 1.261, 20.616], [0.835, 1.261, 22.146], [0.832, 4.761, 22.142], [7.233, 10.01, 21.712], [2.332, 6.644, 18.156], [4.502, 8.118, 18.531], [0.514, 3.011, 20.325], [1.987, 10.007, 21.721], [6.086, 8.256, 22.135], [0.515, 10.008, 20.338], [8.045, 3.346, 18.13], [4.161, 8.304, 15.566], [6.081, 4.76, 22.133], [8.492, 6.46, 15.902], [8.522, 4.767, 22.074], [7.354, 8.42, 15.195], [5.58, 6.512, 17.772], [5.936, 1.345, 14.997], [9.563, 3.14, 16.908], [1.985, 6.503, 21.714], [6.097, 0.246, 13.255], [9.661, 8.356, 18.552], [4.645, 1.26, 20.614], [6.566, 9.902, 16.777], [6.083, 1.266, 22.137], [1.656, 3.124, 16.38], [3.96, 10.128, 16.433], [4.653, 8.254, 20.611], [0.378, 1.461, 16.772], [5.761, 10.01, 20.327], [6.996, 1.728, 17.724], [1.986, 3.007, 21.712], [5.768, 6.505, 20.313], [4.481, 4.802, 18.498], [7.18, 5.11, 17.917], [5.483, 3.216, 14.665], [1.122, 2.687, 13.224], [0.466, 4.478, 16.983], [3.496, 8.513, 10.401], [4.441, 1.267, 18.441], [5.58, 0.951, 16.828], [3.604, 6.602, 16.687], [9.606, 0.898, 18.308], [5.863, 7.135, 15.856], [8.484, 5.386, 14.449], [0.335, 8.522, 13.668]]}, "run_times": ["melt and quench of 2 cells with the learned potential PET-MAD, 64 runs (156 atoms): 2,020 to 5,730 s each on 4 vCPUs (AMD EPYC, Intel Xeon).", "r²SCAN relaxation, 128 runs (156 atoms): 102 to 724 s each on 16 vCPUs (AMD EPYC, Intel Xeon).", "HSE06 single point, 4 runs (156 atoms): 364 to 575 s each on 16 vCPUs (AMD EPYC)."]}